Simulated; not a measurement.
{"material": "amorphous SiO₂/largely crystalline HfO₂ with an oxide layer of 75% Nb and 25% Y", "family": "dipole layers between amorphous silica and largely crystalline hafnia", "design": {"dopant": "Y", "codopant": "Nb", "share": 75}, "added_cations_1e14_per_cm2": {"Nb": 5.44, "Y": 1.81}, "method": "Learned potentials made this structure. NEP89 quenched the two films, and PET-MAD relaxed them, and then, with every mass set to 25 u, melted the middle of the stack at 5000 K, held it at 3200 K for 4.5 ps, cooled it to 1400 K in 9 ps and then to 100 K, and relaxed it. r²SCAN at 500 eV (PAW, Γ point, dipole correction) then relaxed it for up to 12 steps, towards 0.12 eV/Å. Atoms tagged 0 stayed where the potentials put them, and those tagged 2 moved as one body. The undoped stacks' and crystalline oxides' values were calculated beforehand in the DFT code, with the same PAW files. A threshold shift is the vacuum step of a blank, which is the same stack with a layer of HfO₂, less this stack's.", "check_against_measurements": "This method missed its check: for six elements, differences between mean shifts were 0.32 V off, where 0.25 was allowed and predicting no change gives 0.44. That supports a large change's direction, and not its size. The other quantities are unchecked. No measured shift was compared for Nb. Measured with Y alone, in other stacks: −0.14 V for 0.1 nm of its oxide, and −0.22 V for 0.7 nm (Zheng et al., IEEE Transactions on Electron Devices, 2022).", "limits": "There is no silicon channel, gate metal or fixed charge, and the layer was put at the interface by hand. The potentials have no explicit long-range electrostatics. PET-MAD's energies favour large dipoles more than r²SCAN's do, so it probably exaggerates differences between layers. The slab's free faces can set its gap. The melt's height is fixed by an assumed volume for each oxide, which the added thickness mostly repeats.", "note": "This is one small glass. Its step scatters from glass to glass by 0.6 to 1.2 V, depending on the layer, so only the mean of many is a prediction. A state's shares are as the DFT code divides it among the atoms, and another division would give other shares.", "zero_of_the_shifts": "The blank only adds HfO₂ to HfO₂, which should shift nothing, yet its vacuum step lies 0.26 ± 0.05 V from that of the stack with no layer, for an unknown cause. So the zero of these shifts is unsure by about that much, and those from the blank were mostly more negative than the measured ones. This layer's mean shift is negative from the blank and positive from the stack with no layer, so the calculation doesn't show which way it moves a threshold.", "threshold_shift_of_all_cells_V": {"mean": -0.268, "standard_error": 0.062, "cells": 126, "mean_from_the_stack_with_no_layer": 0.007}, "r2SCAN": {"vacuum_step_hafnia_less_silica_eV": 0.273, "slab_gap_eV": 2.186, "highest_filled_state_shares": {"Si": 0.0, "O": 0.96, "Hf": 0.04, "Nb": 0.0, "Y": 0.0}, "lowest_empty_state_shares": {"Si": 0.03, "O": 0.34, "Hf": 0.0, "Nb": 0.62, "Y": 0.0}, "threshold_shift_V": -1.782, "largest_force_left_eV_per_angstrom": 0.106, "dopants": {"Nb": {"effective_coordination_number": 4.83, "oxygen_bond_angstrom": 1.927, "share_of_its_oxygens_on_Si": 0.29, "share_of_its_oxygens_on_Hf": 0.61}, "Y": {"effective_coordination_number": 5.29, "oxygen_bond_angstrom": 2.228, "share_of_its_oxygens_on_Si": 0.45, "share_of_its_oxygens_on_Hf": 0.73}}, "Si_O_Si_bridges": 39, "oxygens_on_one_Si": 18, "O_O_bonds": 0}, "structure_from_the_learned_potentials": {"cell_angstrom": [10.5, 10.5, 30.0], "elements": "Si O O O O O O Si O Si O O Si O Si Si O O O O O O O Si O Si Si Si O Si O O Si O Si O O O Si Si O O O O O O Si Si O O O O O O Si Si O O O O O Si Si O O O O Si O Si O Si O Hf Hf O Hf Hf Hf O O Hf Hf O O Hf Hf O Hf O O O O O O O Hf O Hf Hf O O O Hf O O O O O O Hf O O Hf O O O Hf O O O Hf O O O Hf O Hf O O O O O O O Hf Hf O Hf Hf O O O O O O O Nb O Nb O Y O O O Nb O Y Nb O Nb O O O O O O Nb O O", "tags": "00010101010100010110011010101001110000010110100111100011001011001011111012222121222122121121212221111221221122111111122222211221112121211221211111111111111111111111111111", "positions_angstrom": [[4.192, 7.309, 6.438], [10.113, 2.678, 7.114], [5.676, 0.878, 5.316], [6.563, 1.815, 13.335], [7.445, 2.252, 6.821], [4.066, 1.554, 14.019], [2.158, 2.069, 6.592], [5.099, 9.454, 11.633], [2.629, 6.923, 6.21], [10.241, 8.788, 11.442], [1.363, 6.406, 8.538], [2.482, 6.374, 10.924], [7.486, 5.762, 8.772], [6.693, 7.176, 8.659], [5.198, 10.013, 6.135], [8.726, 0.253, 9.948], [8.448, 8.192, 6.571], [7.761, 5.152, 10.226], [7.681, 7.267, 14.083], [10.499, 6.681, 6.171], [5.989, 3.708, 5.448], [6.632, 2.921, 11.006], [0.009, 7.455, 10.528], [3.377, 1.341, 7.388], [7.635, 9.937, 14.416], [1.363, 6.176, 6.91], [7.65, 8.721, 13.347], [5.959, 2.256, 6.198], [10.194, 6.334, 17.094], [1.162, 3.162, 7.274], [6.44, 9.789, 7.156], [9.209, 3.207, 11.474], [1.02, 6.263, 10.14], [8.882, 8.665, 12.294], [8.837, 1.728, 7.418], [5.156, 6.067, 6.078], [8.263, 9.516, 8.974], [6.666, 4.734, 7.818], [5.213, 7.354, 9.276], [0.281, 3.453, 11.664], [4.788, 8.552, 5.532], [7.828, 0.574, 11.256], [3.678, 9.313, 12.374], [4.737, 2.256, 7.298], [6.25, 8.789, 12.532], [1.644, 3.34, 8.829], [6.424, 5.077, 6.224], [1.112, 9.812, 19.721], [8.984, 0.206, 16.727], [5.302, 0.536, 11.328], [3.499, 3.232, 10.614], [8.926, 6.031, 8.089], [8.643, 1.626, 9.026], [3.774, 10.405, 6.804], [6.564, 1.478, 11.746], [7.785, 4.032, 11.408], [4.245, 7.67, 8.035], [7.83, 5.786, 5.723], [5.036, 8.567, 10.289], [1.404, 4.589, 6.587], [4.967, 5.875, 9.928], [0.58, 4.387, 14.683], [8.938, 6.659, 6.578], [8.978, 0.225, 6.806], [6.021, 1.178, 15.865], [2.813, 1.052, 8.885], [0.567, 4.84, 10.832], [2.327, 2.326, 9.875], [1.191, 2.208, 11.052], [5.485, 2.057, 14.537], [7.515, 4.686, 12.818], [8.029, 9.513, 7.364], [8.209, 6.75, 20.952], [9.497, 1.495, 24.258], [4.249, 9.328, 23.156], [0.75, 7.889, 24.681], [5.998, 1.493, 24.258], [0.341, 9.936, 16.484], [9.497, 6.744, 24.256], [1.862, 8.503, 16.774], [2.499, 8.212, 22.864], [7.747, 9.331, 23.16], [2.498, 6.741, 24.254], [4.275, 4.152, 20.985], [0.744, 5.448, 24.623], [0.748, 4.077, 23.155], [9.322, 6.823, 15.323], [7.743, 5.451, 24.63], [4.104, 7.931, 19.691], [1.303, 0.886, 19.749], [7.749, 2.643, 24.684], [5.392, 3.589, 15.135], [5.998, 2.964, 22.868], [4.693, 8.098, 17.795], [7.749, 7.892, 24.684], [4.247, 7.889, 24.682], [7.746, 4.081, 23.158], [2.581, 6.559, 19.809], [5.682, 2.096, 17.813], [6.066, 0.36, 20.36], [6.553, 0.21, 18.242], [2.498, 2.961, 22.863], [4.246, 2.64, 24.682], [9.022, 8.376, 20.235], [7.743, 0.202, 24.632], [9.486, 0.242, 22.673], [1.456, 10.354, 14.666], [7.654, 9.729, 20.887], [0.75, 2.64, 24.682], [2.493, 0.237, 22.672], [2.447, 4.778, 20.525], [4.767, 6.149, 15.914], [2.479, 3.834, 18.714], [2.502, 1.845, 18.504], [0.056, 9.216, 18.526], [9.959, 3.833, 15.753], [9.833, 4.097, 18.866], [0.748, 9.328, 23.156], [9.496, 8.216, 22.869], [5.993, 0.24, 22.672], [0.744, 0.198, 24.625], [4.248, 4.078, 23.155], [2.494, 5.487, 22.671], [4.697, 9.411, 20.837], [1.387, 1.133, 16.965], [5.998, 6.741, 24.257], [5.992, 5.49, 22.67], [6.678, 6.904, 17.848], [0.378, 9.201, 21.002], [5.53, 6.466, 19.604], [4.248, 0.198, 24.628], [6.306, 2.36, 19.841], [5.999, 8.214, 22.869], [0.584, 4.358, 21.057], [9.485, 5.491, 22.671], [6.083, 4.462, 20.08], [1.133, 7.154, 18.204], [9.497, 2.965, 22.869], [2.498, 1.492, 24.255], [3.712, 4.502, 16.757], [4.247, 5.447, 24.627], [7.96, 8.088, 18.607], [7.841, 4.112, 21.05], [4.256, 1.149, 19.062], [10.131, 10.152, 10.541], [10.383, 6.738, 19.76], [0.711, 3.454, 13.279], [3.588, 7.746, 16.162], [2.059, 4.102, 15.363], [7.278, 10.164, 16.338], [3.944, 9.242, 15.174], [2.311, 1.861, 15.054], [7.7, 5.713, 16.263], [2.566, 7.302, 14.421], [7.696, 5.307, 18.788], [2.401, 8.982, 13.698], [7.621, 2.913, 17.35], [6.254, 5.464, 14.292], [8.808, 4.269, 17.342], [5.221, 4.161, 18.13], [3.814, 5.055, 11.126], [4.54, 5.254, 12.72], [3.72, 2.408, 16.811], [1.006, 8.847, 12.434], [0.114, 5.84, 14.208], [6.854, 8.392, 16.383], [2.41, 8.976, 19.269], [9.307, 5.254, 20.508], [2.611, 6.139, 17.226], [9.968, 8.61, 15.304]]}, "structure_after_r2SCAN": {"cell_angstrom": [10.5, 10.5, 30.0], "elements": "Si O O O O O O Si O Si O O Si O Si Si O O O O O O O Si O Si Si Si O Si O O Si O Si O O O Si Si O O O O O O Si Si O O O O O O Si Si O O O O O Si Si O O O O Si O Si O Si O Hf Hf O Hf Hf Hf O O Hf Hf O O Hf Hf O Hf O O O O O O O Hf O Hf Hf O O O Hf O O O O O O Hf O O Hf O O O Hf O O O Hf O O O Hf O Hf O O O O O O O Hf Hf O Hf Hf O O O O O O O Nb O Nb O Y O O O Nb O Y Nb O Nb O O O O O O Nb O O", "tags": "00010101010100010110011010101001110000010110100111100011001011001011111012222121222122121121212221111221221122111111122222211221112121211221211111111111111111111111111111", "positions_angstrom": [[4.192, 7.309, 6.438], [10.113, 2.678, 7.114], [5.676, 0.878, 5.316], [6.541, 1.823, 13.25], [7.445, 2.252, 6.821], [4.015, 1.591, 13.819], [2.158, 2.069, 6.592], [5.022, 9.482, 11.579], [2.629, 6.923, 6.21], [10.15, 8.728, 11.362], [1.363, 6.406, 8.538], [2.375, 6.29, 10.95], [7.486, 5.762, 8.772], [6.693, 7.176, 8.659], [5.198, 10.013, 6.135], [8.717, 0.253, 9.946], [8.448, 8.192, 6.571], [7.751, 5.153, 10.22], [7.634, 7.232, 13.942], [10.499, 6.681, 6.171], [5.989, 3.708, 5.448], [6.569, 2.92, 10.916], [-0.098, 7.405, 10.432], [3.377, 1.341, 7.388], [7.619, 9.908, 14.317], [1.363, 6.176, 6.91], [7.572, 8.702, 13.256], [5.959, 2.256, 6.198], [10.129, 6.28, 16.896], [1.162, 3.162, 7.274], [6.44, 9.789, 7.156], [9.124, 3.142, 11.42], [0.942, 6.218, 10.115], [8.744, 8.639, 12.127], [8.837, 1.728, 7.418], [5.156, 6.067, 6.078], [8.263, 9.516, 8.974], [6.666, 4.734, 7.818], [5.213, 7.354, 9.276], [0.195, 3.394, 11.565], [4.788, 8.552, 5.532], [7.785, 0.573, 11.218], [3.555, 9.35, 12.227], [4.737, 2.256, 7.298], [6.119, 8.798, 12.526], [1.644, 3.34, 8.829], [6.424, 5.077, 6.224], [0.959, 9.736, 19.523], [8.872, 0.065, 16.595], [5.253, 0.552, 11.248], [3.443, 3.203, 10.643], [8.926, 6.031, 8.089], [8.643, 1.626, 9.026], [3.774, 10.405, 6.804], [6.517, 1.481, 11.671], [7.728, 4.003, 11.37], [4.245, 7.67, 8.035], [7.83, 5.786, 5.723], [5.04, 8.606, 10.23], [1.404, 4.589, 6.587], [4.927, 5.901, 9.957], [0.512, 4.352, 14.526], [8.938, 6.659, 6.578], [8.978, 0.225, 6.806], [5.914, 1.102, 15.703], [2.813, 1.052, 8.885], [0.435, 4.786, 10.73], [2.302, 2.304, 9.871], [1.103, 2.145, 10.967], [5.422, 2.047, 14.414], [7.452, 4.641, 12.781], [8.029, 9.513, 7.364], [8.031, 6.706, 20.703], [9.315, 1.409, 24.03], [4.067, 9.243, 22.929], [0.569, 7.804, 24.454], [5.816, 1.408, 24.031], [0.227, 9.883, 16.289], [9.315, 6.659, 24.029], [1.793, 8.478, 16.618], [2.317, 8.126, 22.637], [7.565, 9.246, 22.932], [2.317, 6.655, 24.026], [4.107, 4.059, 20.775], [0.563, 5.363, 24.396], [0.566, 3.992, 22.928], [9.3, 6.736, 15.128], [7.561, 5.365, 24.403], [3.947, 7.832, 19.579], [1.182, 0.804, 19.508], [7.567, 2.558, 24.456], [5.337, 3.564, 15.04], [5.817, 2.878, 22.641], [4.521, 8.127, 17.716], [7.568, 7.807, 24.457], [4.066, 7.804, 24.455], [7.565, 3.995, 22.93], [2.437, 6.428, 19.608], [5.557, 2.038, 17.636], [5.885, 0.304, 20.201], [6.431, 0.143, 18.061], [2.316, 2.876, 22.636], [4.064, 2.554, 24.455], [8.843, 8.319, 19.969], [7.561, 0.116, 24.405], [9.304, 0.156, 22.445], [1.361, 10.314, 14.461], [7.459, 9.624, 20.653], [0.569, 2.554, 24.454], [2.312, 0.151, 22.444], [2.274, 4.662, 20.325], [4.764, 6.132, 15.921], [2.342, 3.761, 18.487], [2.378, 1.769, 18.266], [-0.058, 9.141, 18.3], [9.837, 3.848, 15.545], [9.692, 4.036, 18.662], [0.567, 9.242, 22.928], [9.315, 8.13, 22.641], [5.812, 0.155, 22.445], [0.563, 0.113, 24.398], [4.066, 3.993, 22.928], [2.313, 5.401, 22.443], [4.504, 9.356, 20.659], [1.268, 1.089, 16.722], [5.816, 6.656, 24.03], [5.81, 5.404, 22.443], [6.499, 6.833, 17.625], [0.176, 9.145, 20.779], [5.387, 6.394, 19.398], [4.067, 0.113, 24.4], [6.155, 2.289, 19.657], [5.817, 8.129, 22.641], [0.404, 4.275, 20.838], [9.304, 5.405, 22.444], [5.92, 4.404, 19.914], [1.034, 7.099, 18.041], [9.316, 2.88, 22.641], [2.316, 1.406, 24.028], [3.603, 4.46, 16.618], [4.066, 5.362, 24.399], [7.84, 8.038, 18.284], [7.692, 4.04, 20.828], [4.117, 1.065, 18.851], [10.12, 10.141, 10.524], [10.23, 6.672, 19.548], [0.66, 3.38, 13.157], [3.529, 7.756, 16.057], [1.974, 4.053, 15.217], [7.132, 10.073, 16.237], [3.806, 9.265, 15.044], [2.23, 1.814, 14.832], [7.623, 5.688, 16.083], [2.585, 7.232, 14.29], [7.543, 5.239, 18.57], [2.329, 8.914, 13.577], [7.5, 2.843, 17.148], [6.192, 5.47, 14.237], [8.669, 4.212, 17.155], [5.091, 4.078, 17.977], [3.76, 5.035, 11.125], [4.445, 5.234, 12.725], [3.616, 2.346, 16.611], [0.901, 8.691, 12.362], [0.108, 5.801, 13.984], [6.517, 8.344, 16.137], [2.235, 8.835, 19.133], [9.146, 5.2, 20.305], [2.524, 6.121, 17.025], [9.953, 8.513, 15.084]]}, "run_times": ["melt and quench of 2 cells with the learned potential PET-MAD, 64 runs (170 atoms): 3,307 to 7,091 s each on 4 vCPUs (AMD EPYC, Intel Xeon).", "r²SCAN relaxation, 127 runs (170 atoms): 112 to 1,051 s each on 16 vCPUs (AMD EPYC, Intel Xeon).", "HSE06 single point, 4 runs (170 atoms): 429 to 949 s each on 16 vCPUs (AMD EPYC, Intel Xeon)."]}